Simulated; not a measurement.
{"formula": "Au2(SeO3)2(SeO4)", "space_group": "Cmc2_1", "property": "point defect", "of": {"defect": "S on O's site", "site": ["O", "8b", 0.0793, 0.0362, 0.1783]}, "method": {"name": "HSE06 supercell at one k-point, with the atoms held where r²SCAN+rVV10 left them after a search in PBEsol, and corrected for its size", "program": "VASP 6.6.1, with our DFT code for the band gap and the permittivities, and pydefect 0.10.1 for the correction", "known_error": "This sort of defect wasn't checked systematically, but donors' levels deeper than 0.1 eV were 0.3 eV from measured ones on average, and anion vacancies' 0.5 eV."}, "notes": ["An electron that might trap itself beside it wasn't sought. Only the nearest neighbours are listed, so longer bonds may be left out.", "The remaining notes are on the crystal's structure and ground state.", "In our tests on compounds of Rh, Ir, Pd, Pt or Au with oxygen or a halogen, the gap in r²SCAN+rVV10 was typically 30 to 50% narrower than HSE06's, which may itself be too wide."], "caution": "Some of these results are doubtful; see the notes after them.", "structure": {"cell": {"a": 16.738, "b": 6.293, "c": 8.269}, "sites": [["Au", "8b", 0.1597, 0.0324, 0], ["Se", "4a", 0, 0.1351, 0.6558], ["Se", "8b", 0.1605, 0.4587, 0.3785], ["O", "4a", 0, 0.2349, 0.476], ["O", "4a", 0, 0.2897, 0.8111], ["O", "8b", 0.0793, 0.0362, 0.1783], ["O", "8b", 0.1533, 0.3461, 0.0219], ["O", "8b", 0.1698, 0.2776, 0.535], ["O", "8b", 0.2402, 0.0287, 0.8212]], "relaxed_in": "r²SCAN+rVV10", "starting_structure": "a measured one from the Crystallography Open Database"}, "values": {"host_band_gap_eV": 2.67, "stable_charges": [1, 0], "transition_levels": [{"charges": "+1/0", "above_valence_band_eV": 0.63, "below_conduction_band_eV": 2.04}]}, "ground_state": {"method": "r²SCAN+rVV10", "program": "our DFT code", "energy_above_hull_meV_per_atom": 8, "magnetic_order": "none"}, "notes_on_the_results": {"notes": ["Charges from +2 to −2 were calculated, in a supercell of 90 atoms whose images lie 10.4 Å apart. There, at one mean-value k-point, away from Γ, VASP relaxed 18 defect structures with PBEsol, and then, with r²SCAN+rVV10, the best at each charge that the defect held. A relaxation stops, often at its first step in the second functional, once it is predicted to gain under 4 meV more in the first or 8 meV in the second, and that gain is counted. One that runs out of steps may have up to 50 meV left. The size correction (after Kumagai and Oba) uses a static permittivity of 4.3 to 8.4 by axis. Of three sites it is on the one that is lowest at a charge of 0, by 0.23 and 0.24 eV in PBEsol. Its other charges were started only there, and on another site its levels may differ. Of the six sites that O has, only three were calculated.", "VASP then ran HSE06 on two of the defect's structures and on the perfect cell, with the atoms held. Those are the states that were stable in r²SCAN or might become so, and the hybrid hasn't tested any other charge. The valence-band top is the perfect cell's highest level, moved by r²SCAN's step from its k-point to the true top, and the gap of 2.7 eV is HSE06's by our DFT code. These values leave out spin–orbit coupling, which widens the ground state's gap by 0.08 eV.", "As the Fermi level rises through the gap, the defect's charge goes from +1 to 0. (+1/0) lies 0.63 eV above the valence-band top and 2.04 eV below the conduction-band bottom. No negative state was found to be stable in the gap.", "Counting from the valence-band top, the study from r²SCAN+rVV10's energies, in the same gap, has (+1/0) at 0.89 eV.", "At a charge of 0, it has 1 Se at 2.18 Å, 1 Au at 2.25 Å and 1 O at 2.63 Å, where O had 1 Se at 1.72 Å, 1 Au at 2.00 Å and 1 O at 2.65 Å, and lies 0.5 Å off the site. At a charge of +1, with one unpaired electron and 60% of the atoms' spin on one S, it has 1 Au at 2.24 Å, 1 Se at 2.28 Å and 1 O at 2.65 Å, where O had 1 Se at 1.72 Å, 1 Au at 2.00 Å and 1 O at 2.65 Å, and lies 0.4 Å off the site.", "HSE06 often makes so wide a gap too narrow, by a few tenths of an eV or, in the widest, by over 2 eV, so levels may lie further from one edge or both than is given, and one just inside the true gap may be missed."]}, "run_times": {"this_property": ["Our DFT code, r²SCAN single point (30 atoms, 24 k-points): 29 s on 4 vCPUs (AMD EPYC).", "Our DFT code, r²SCAN single point (30 atoms, 96 k-points): 18 s on 16 vCPUs (AMD EPYC).", "Our DFT code, r²SCAN single point with band energies (30 atoms, 24 k-points, bands at 49 k-points): 26 s on 16 vCPUs (AMD EPYC).", "Our DFT code, r²SCAN single point with band energies, 2 runs (30 atoms): 30 s (24 k-points, bands at 8 k-points) and 31 s (48 k-points, bands at 4 k-points) on 4 vCPUs.", "Our DFT code, HSE06 single point (30 atoms, 48 k-points): 2.3 min on 32 vCPUs (AMD EPYC).", "Our DFT code, r²SCAN DFPT Γ-point phonons, permittivity and Born charges with their ground state (30 atoms, 48 k-points, further k-points of its own for the field's response): 12 s on one H100 GPU.", "pydefect, finite-size charge corrections, 16 runs: 2 to 4 s each on 4 vCPUs, summing to 34 s.", "Its runs, timed or not, include those on the perfect crystal, and the semilocal search for the defect's structures."]}}